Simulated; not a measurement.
{"formula": "TlAsO2", "space_group": "Cc", "property": "orbital make-up of the electronic states", "method": {"name": "r²SCAN+rVV10, with Löwdin's projections of the states", "program": "our DFT code", "known_error": "In our tests on 61 crystals, our DFT code and VASP agreed within 0.05 eV on a centre and 1 point on a share nine times in ten, but another choice of orbitals often changes a share by 10 to 60% of itself, and typically moves a centre by 0.1 eV, or by 0.3 for an early metal's d and 0.7 for a metal's p."}, "notes": ["Our DFT code projects the states on free atoms' orbitals, made orthogonal by Löwdin's method, and our own script averages over energy, so counts and shares are approximate.", "A shell's centre is the mean energy of the middle 80% of its filled states, over all its element's atoms, and its marks are the means around their 10% and 90% points. Its count includes its share of the bonds, so a formally empty shell has one too.", "What a shell has below the lowest energy that is counted, as in the 2s bands of N, O and F, is left out, so its count can be short.", "Energies are from the valence-band top, and states are counted down to −12 eV, or −17 for Tl 6s and As 4s. A shell may have gaps between its marks, so its centre is a mean and needn't be a level. Weight in a distant band can pull a mark far out, and the centre too.", "The shares of the highest filled and the lowest empty state are means over any states that are degenerate with them. Those within 0.3 eV can differ, since a flatter band nearby can outweigh that state.", "The rest of the states lies in shells that aren't named, such as most elements' outer s, or in no orbital, as between the atoms.", "These states are calculated without spin–orbit coupling, which would split Tl 6p.", "The remaining notes are on the crystal's structure and ground state.", "The gap in r²SCAN+rVV10 is typically 20 to 30% too narrow, by our tests.", "With spin–orbit coupling a gap in r²SCAN+rVV10 is usually too narrow, so it needn't be nearer the real one than the gap without."], "caution": "The crystal's structure or ground state is in some doubt; see the notes after the results.", "values": {"filled_shells": {"Tl 6s": {"electrons_per_atom": 1.7, "centre_eV": -3.11, "lower_mark_eV": -5.5, "upper_mark_eV": -0.4}, "Tl 6p": {"electrons_per_atom": 0.8, "centre_eV": -2.92, "lower_mark_eV": -6.1, "upper_mark_eV": -0.6}, "As 4s": {"electrons_per_atom": 1.3, "centre_eV": -7.18, "lower_mark_eV": -10.7, "upper_mark_eV": -0.6}, "As 4p": {"electrons_per_atom": 1.8, "centre_eV": -3.75, "lower_mark_eV": -6.7, "upper_mark_eV": -0.6}, "O 2p": {"electrons_per_atom": 4.9, "centre_eV": -3.04, "lower_mark_eV": -7.1, "upper_mark_eV": -0.6}}, "shares_within_0.3_eV_of_the_valence_band_top_percent": {"O 2p": 55, "Tl 6s": 19, "As 4p": 10, "As 4s": 9, "Tl 6p": 4, "the rest": 2}, "shares_within_0.3_eV_of_the_conduction_band_bottom_percent": {"Tl 6p": 64, "As 4p": 12, "O 2p": 8, "As 4s": 1, "Tl 6s": 1, "the rest": 15}, "shares_of_the_highest_filled_state_percent": {"O 2p": 56, "Tl 6s": 16, "As 4s": 12, "As 4p": 10, "Tl 6p": 4, "the rest": 2}, "shares_of_the_lowest_empty_state_percent": {"Tl 6p": 66, "As 4p": 10, "O 2p": 8, "As 4s": 1, "the rest": 15}}, "structure": {"cell": {"a": 12.633, "b": 5.181, "c": 4.737, "beta": 108.98}, "sites": [["Tl", "4a", 0, 0.2508, 0], ["As", "4a", 0.2359, 0.2855, 0.7375], ["O", "4a", 0.0957, 0.2193, 0.5798], ["O", "4a", 0.2346, 0.3798, 0.1094]], "relaxed_in": "r²SCAN+rVV10", "starting_structure": "a calculated one, made by putting other elements into a structure from the Materials Project or the Crystallography Open Database and relaxing it with the learned potential PET-OMat"}, "ground_state": {"method": "r²SCAN+rVV10", "program": "our DFT code", "energy_above_hull_meV_per_atom": 0, "magnetic_order": "none"}, "notes_on_the_results": {"notes": ["The remaining notes are on the crystal's structure and ground state.", "Learned potentials relaxed some other structures of this formula and put them higher, and DFT didn't calculate them, so one may still be lower."]}, "run_times": {"this_property": ["Our DFT code, r²SCAN+rVV10 single point with density of states (8 atoms, 6×6×6 k-mesh, 1,872-point k-mesh for the density of states): 49 s on 16 vCPUs (Intel Xeon)."]}}